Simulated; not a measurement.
{"formula": "HfTe2", "space_group": "R-3m", "property": "one free layer's structure and bands, and the energy to peel it off the crystal", "method": {"name": "r²SCAN+rVV10", "program": "dft", "known_error": "In our tests its exfoliation energies lay within the wide scatter of measurements for three crystals and 35% under the one measurement for a fourth, and of gapless layers only graphene has been compared, whose work function it put 0.3 eV too low."}, "notes": ["The layer's values leave out spin–orbit coupling.", "The shortest contact between the crystal's layers is Te–Te.", "The layer was relaxed with about 14 Å of vacuum between its images, keeping its symmetry, and wasn't tested for distortions or unstable vibrations. Its cell is converged to about 0.3% by its stress, with any steps made between relaxations in fixed cells.", "The space group and the ground state are the bulk crystal's, as are the sizes of the errors in the later notes, though their warnings about the method hold for the layer too."], "caution": "Some of these results are doubtful; see the notes after them.", "structure": {"free_layer": {"layer_group_in_its_standard_setting": "p-3m1", "cell": {"a": 3.983, "b": 3.983, "gamma": 120.0}, "columns": ["element", "x", "y", "height_Å"], "atoms": [["Hf", 0.0, 0.0, 0.0], ["Te", 0.3333, 0.6667, -1.741], ["Te", 0.6667, 0.3333, 1.741]], "relaxed_in": "r²SCAN+rVV10"}, "bulk_crystal": {"cell": {"a": 3.976, "c": 20.884}, "sites": [["Hf", "3a", 0, 0, 0], ["Te", "6c", 0, 0, 0.2497]], "relaxed_in": "r²SCAN+rVV10", "starting_structure": "a calculated one from the Alexandria database"}}, "values": {"exfoliation_energy_meV_per_Å2": 17.5, "exfoliation_energy_meV_per_atom": 80, "exfoliation_energy_from_a_better_stacking_meV_per_Å2": 20.1, "layer_band_gap_eV": 0.0, "layer_work_function_eV": 4.82, "layer_magnetic_order": "none", "layer_thickness_between_outermost_nuclei_Å": 3.48, "layer_strain_when_freed_percent": 0.2, "layer_spacing_in_the_crystal_Å": 6.96, "shortest_contact_between_layers_Å": 4.16}, "ground_state": {"method": "r²SCAN+rVV10", "program": "dft", "energy_above_hull_meV_per_atom": 12, "magnetic_order": "none"}, "notes_on_the_results": {"notes": ["By an estimate from runs of rigid layers, the crystal would gain 2.6 meV/Å² by sliding its layers to another stacking.", "The layer's bands touch or nearly do, so in this method any gap is under 0.05 eV.", "The remaining notes are on the crystal's structure and ground state.", "The crystal's relaxation began in space group C2/m with 3 atoms in the primitive cell, and ended within 0.03 Å of the higher symmetry of space group R-3m.", "The crystal lies 12 meV per atom above another structure of this formula, one from the Materials Project in space group P-3m1.", "Spin–orbit coupling takes the ground state's density of states at the Fermi level from 0.15 to 0.20 per eV per atom."]}, "run_times": {"this_property": ["r²SCAN+rVV10 single point, 5 runs (3 atoms, 1,960 k-points): 12 to 31 s each on 16 vCPUs (AMD EPYC), summing to 94 s.", "r²SCAN+rVV10 single point, 4 runs (3 atoms, 196 k-points, cell with vacuum): from 6 s to 19 s (spin-polarised) on 4 vCPUs (AMD EPYC), summing to 45 s.", "r²SCAN+rVV10 relaxation in a fixed cell, 3 runs (3 atoms, 196 k-points, cell with vacuum): from 9 s to 15 s (both of those: 4 steps) on 4 vCPUs (AMD EPYC), summing to 36 s.", "r²SCAN+rVV10 single point with band energies, 2 runs (3 atoms, 196 k-points, cell with vacuum): 16 s (bands at 20 k-points) and 22 s (bands at 115 k-points) on 4 vCPUs (AMD EPYC).", "r²SCAN+rVV10 single point with band energies (3 atoms, 196 k-points, bands at 338 k-points, cell with vacuum): 10 s on 16 vCPUs (AMD EPYC).", "Together these used 36 vCPU-minutes."]}}